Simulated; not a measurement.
{"series": "Wet etching by water, with 3 further water molecules: Si–GeH₃, with OH or GeH₃ on the centre", "what_changes": "the number of GeH₃ groups on the centre", "about": "These values are gathered from the members' own records, and the series may have further members that aren't given here. A pair of members is compared in the methods that have both. The methods disagree on it if two put it in opposite orders, each by more than any stated margin, and it's otherwise too close to tell if one is within that margin. Signs are counted likewise. A percentage is null where the mean size is within the margin. Agreement between methods doesn't show that they're right.", "quantities": [{"quantity": "the free-energy barrier at 25 °C, in kJ/mol, as the largest rise from the separate reactants, their complex or an intermediate", "methods_and_checks": ["Each cluster is a free molecule, whose name gives the bond that breaks after a dash, or as atoms 1 and 2 of its SMILES, and one step's rate isn't a film's etch rate. The functionals' values are def2-TZVPD single points by PySCF 2.15.1, in SMD water unless another continuum is named, on B3LYP-D4's structures, which a learned potential proposed, and with B3LYP-D4's vibrations. Any CCSD(T) is Psi4 1.11's DLPNO, with MP2's correction to the basis limit and ωB97M-V's solvation. The separate reactants are the cluster alone, and the etchant with its waters, each at 1 mol/L but for water, which is pure. Every method's barrier is along the path whose top is the lowest found by ωB97M-V, though it may start from a minimum beside that path, and every method's highest free energy is on that same path, which needn't be the lowest by the other methods. These calculations missed their check against measurements. ωB97M-V's barriers are 13 kJ/mol (17%) off on average for molecules in water, and order 49 of 53 clearly different pairs rightly, but its differences are about as far off as the measured ones are large. Against films' etch rates it's 27 kJ/mol (30%) off for Si, Ge and their compounds, and 44 (54%) too low for metals' oxides. It orders only 24 of 35 clear pairs of films rightly, and wrongly makes nitride faster than silica in dilute HF, and Ge slower than Si in H₂O₂."], "members": [{"member": "Si(OH)₃–GeH₃", "note": "Associative.", "ωB97M-V": 79.6, "PBE0-D3(BJ)": 76.4, "r²SCAN-D4": 69.3, "LC-ωPBE-D3(BJ)": 94.4, "ωB97M-V in C-PCM": 84.5}, {"member": "Si(GeH₃)(OH)₂–GeH₃", "note": "Associative.", "ωB97M-V": 69.8, "PBE0-D3(BJ)": 68.8, "r²SCAN-D4": 61.1, "LC-ωPBE-D3(BJ)": 85.4, "CCSD(T)": 83.1, "ωB97M-V in C-PCM": 77.4}, {"member": "Si(GeH₃)₂(OH)–GeH₃", "note": "Associative. Its record lists a doubt.", "ωB97M-V": 94.1, "PBE0-D3(BJ)": 89.6, "r²SCAN-D4": 81.5, "LC-ωPBE-D3(BJ)": 100.5, "ωB97M-V in C-PCM": 96.0}, {"member": "Si(GeH₃)₃–GeH₃", "note": "Direct. Its record lists a doubt.", "ωB97M-V": 136.5, "PBE0-D3(BJ)": 144.9, "r²SCAN-D4": 140.2, "LC-ωPBE-D3(BJ)": 155.2, "ωB97M-V in C-PCM": 164.9}], "agreement": {"margin": 4.0, "all methods": {"on_each_member's_sign": {"agree": 4, "disagree": 0}, "on_each_pair's_order": {"agree": 6, "disagree": 0}}, "PBE0-D3(BJ) against ωB97M-V": {"on_each_member's_sign": {"agree": 4, "disagree": 0}, "on_each_pair's_order": {"agree": 6, "disagree": 0}, "mean_difference": -0.075, "mean_absolute_difference_as_percent_of_the_mean_size": 4.5, "mean_absolute_difference_in_changes_between_members_as_percent_of_their_mean_size": 19.1}, "r²SCAN-D4 against ωB97M-V": {"on_each_member's_sign": {"agree": 4, "disagree": 0}, "on_each_pair's_order": {"agree": 6, "disagree": 0}, "mean_difference": -6.97, "mean_absolute_difference_as_percent_of_the_mean_size": 9.3, "mean_absolute_difference_in_changes_between_members_as_percent_of_their_mean_size": 23.5}, "LC-ωPBE-D3(BJ) against ωB97M-V": {"on_each_member's_sign": {"agree": 4, "disagree": 0}, "on_each_pair's_order": {"agree": 6, "disagree": 0}, "mean_difference": 13.9, "mean_absolute_difference_as_percent_of_the_mean_size": 14.6, "mean_absolute_difference_in_changes_between_members_as_percent_of_their_mean_size": 17.6}, "ωB97M-V in C-PCM against ωB97M-V": {"on_each_member's_sign": {"agree": 4, "disagree": 0}, "on_each_pair's_order": {"agree": 6, "disagree": 0}, "mean_difference": 10.7, "mean_absolute_difference_as_percent_of_the_mean_size": 11.3, "mean_absolute_difference_in_changes_between_members_as_percent_of_their_mean_size": 38.3}}}, {"quantity": "the path's highest free energy above the separate reactants at 25 °C, in kJ/mol", "methods_and_checks": ["Each cluster is a free molecule, whose name gives the bond that breaks after a dash, or as atoms 1 and 2 of its SMILES, and one step's rate isn't a film's etch rate. The functionals' values are def2-TZVPD single points by PySCF 2.15.1, in SMD water unless another continuum is named, on B3LYP-D4's structures, which a learned potential proposed, and with B3LYP-D4's vibrations. Any CCSD(T) is Psi4 1.11's DLPNO, with MP2's correction to the basis limit and ωB97M-V's solvation. The separate reactants are the cluster alone, and the etchant with its waters, each at 1 mol/L but for water, which is pure. Every method's barrier is along the path whose top is the lowest found by ωB97M-V, though it may start from a minimum beside that path, and every method's highest free energy is on that same path, which needn't be the lowest by the other methods. These calculations missed their check against measurements. ωB97M-V's barriers are 13 kJ/mol (17%) off on average for molecules in water, and order 49 of 53 clearly different pairs rightly, but its differences are about as far off as the measured ones are large. Against films' etch rates it's 27 kJ/mol (30%) off for Si, Ge and their compounds, and 44 (54%) too low for metals' oxides. It orders only 24 of 35 clear pairs of films rightly, and wrongly makes nitride faster than silica in dilute HF, and Ge slower than Si in H₂O₂."], "members": [{"member": "Si(OH)₃–GeH₃", "ωB97M-V": 79.6, "PBE0-D3(BJ)": 76.4, "r²SCAN-D4": 69.3, "LC-ωPBE-D3(BJ)": 94.4, "ωB97M-V in C-PCM": 84.5}, {"member": "Si(GeH₃)(OH)₂–GeH₃", "ωB97M-V": 69.8, "PBE0-D3(BJ)": 68.8, "r²SCAN-D4": 61.1, "LC-ωPBE-D3(BJ)": 85.4, "CCSD(T)": 83.1, "ωB97M-V in C-PCM": 77.4}, {"member": "Si(GeH₃)₂(OH)–GeH₃", "ωB97M-V": 94.1, "PBE0-D3(BJ)": 89.6, "r²SCAN-D4": 81.5, "LC-ωPBE-D3(BJ)": 100.5, "ωB97M-V in C-PCM": 96.0}, {"member": "Si(GeH₃)₃–GeH₃", "ωB97M-V": 136.5, "PBE0-D3(BJ)": 144.9, "r²SCAN-D4": 140.2, "LC-ωPBE-D3(BJ)": 155.2, "ωB97M-V in C-PCM": 164.9}], "agreement": {"margin": 4.0, "all methods": {"on_each_member's_sign": {"agree": 4, "disagree": 0}, "on_each_pair's_order": {"agree": 6, "disagree": 0}}, "PBE0-D3(BJ) against ωB97M-V": {"on_each_member's_sign": {"agree": 4, "disagree": 0}, "on_each_pair's_order": {"agree": 6, "disagree": 0}, "mean_difference": -0.075, "mean_absolute_difference_as_percent_of_the_mean_size": 4.5, "mean_absolute_difference_in_changes_between_members_as_percent_of_their_mean_size": 19.1}, "r²SCAN-D4 against ωB97M-V": {"on_each_member's_sign": {"agree": 4, "disagree": 0}, "on_each_pair's_order": {"agree": 6, "disagree": 0}, "mean_difference": -6.97, "mean_absolute_difference_as_percent_of_the_mean_size": 9.3, "mean_absolute_difference_in_changes_between_members_as_percent_of_their_mean_size": 23.5}, "LC-ωPBE-D3(BJ) against ωB97M-V": {"on_each_member's_sign": {"agree": 4, "disagree": 0}, "on_each_pair's_order": {"agree": 6, "disagree": 0}, "mean_difference": 13.9, "mean_absolute_difference_as_percent_of_the_mean_size": 14.6, "mean_absolute_difference_in_changes_between_members_as_percent_of_their_mean_size": 17.6}, "ωB97M-V in C-PCM against ωB97M-V": {"on_each_member's_sign": {"agree": 4, "disagree": 0}, "on_each_pair's_order": {"agree": 6, "disagree": 0}, "mean_difference": 10.7, "mean_absolute_difference_as_percent_of_the_mean_size": 11.3, "mean_absolute_difference_in_changes_between_members_as_percent_of_their_mean_size": 38.3}}}, {"quantity": "the free energy of the whole reaction with the neutral reagent, between separate molecules with no explicit water at 25 °C, in kJ/mol", "methods_and_checks": ["Each cluster is a free molecule, whose name gives the bond that breaks after a dash, or as atoms 1 and 2 of its SMILES, and one step's rate isn't a film's etch rate. The functionals' values are def2-TZVPD single points by PySCF 2.15.1, in SMD water unless another continuum is named, on B3LYP-D4's structures, which a learned potential proposed, and with B3LYP-D4's vibrations. Any CCSD(T) is Psi4 1.11's DLPNO, with MP2's correction to the basis limit and ωB97M-V's solvation. The separate reactants are the cluster alone, and the etchant with its waters, each at 1 mol/L but for water, which is pure.", "Against eight measured equilibria, ωB97M-V's net reactions are 28 kJ/mol (109%) too favourable for the four in which HF replaces a borate's OH, and 6 (47%) off on average for the rest."], "members": [{"member": "Si(OH)₃–GeH₃", "ωB97M-V": -111.5, "PBE0-D3(BJ)": -96.2, "r²SCAN-D4": -108.9, "LC-ωPBE-D3(BJ)": -103.1, "CCSD(T)": -108.7, "ωB97M-V in C-PCM": -115.7}, {"member": "Si(GeH₃)(OH)₂–GeH₃", "ωB97M-V": -110.1, "PBE0-D3(BJ)": -94.5, "r²SCAN-D4": -108.8, "LC-ωPBE-D3(BJ)": -100.9, "CCSD(T)": -106.2, "ωB97M-V in C-PCM": -114.1}, {"member": "Si(GeH₃)₂(OH)–GeH₃", "ωB97M-V": -86.4, "PBE0-D3(BJ)": -68.1, "r²SCAN-D4": -81.2, "LC-ωPBE-D3(BJ)": -76.7, "CCSD(T)": -80.2, "ωB97M-V in C-PCM": -90.4}, {"member": "Si(GeH₃)₃–GeH₃", "ωB97M-V": -40.4, "PBE0-D3(BJ)": -23.0, "r²SCAN-D4": -36.6, "LC-ωPBE-D3(BJ)": -29.8, "CCSD(T)": -34.1, "ωB97M-V in C-PCM": -44.6}], "agreement": {"margin": 4.0, "all methods": {"on_each_member's_sign": {"agree": 4, "disagree": 0}, "on_each_pair's_order": {"agree": 5, "disagree": 0, "too_close_to_tell": 1}}, "PBE0-D3(BJ) against ωB97M-V": {"on_each_member's_sign": {"agree": 4, "disagree": 0}, "on_each_pair's_order": {"agree": 5, "disagree": 0, "too_close_to_tell": 1}, "mean_difference": 16.6, "mean_absolute_difference_as_percent_of_the_mean_size": 19.1, "mean_absolute_difference_in_changes_between_members_as_percent_of_their_mean_size": 4.6}, "r²SCAN-D4 against ωB97M-V": {"on_each_member's_sign": {"agree": 4, "disagree": 0}, "on_each_pair's_order": {"agree": 5, "disagree": 0, "too_close_to_tell": 1}, "mean_difference": 3.22, "mean_absolute_difference_as_percent_of_the_mean_size": 3.7, "mean_absolute_difference_in_changes_between_members_as_percent_of_their_mean_size": 5.4}, "LC-ωPBE-D3(BJ) against ωB97M-V": {"on_each_member's_sign": {"agree": 4, "disagree": 0}, "on_each_pair's_order": {"agree": 5, "disagree": 0, "too_close_to_tell": 1}, "mean_difference": 9.47, "mean_absolute_difference_as_percent_of_the_mean_size": 10.9, "mean_absolute_difference_in_changes_between_members_as_percent_of_their_mean_size": 3.0}, "CCSD(T) against ωB97M-V": {"on_each_member's_sign": {"agree": 4, "disagree": 0}, "on_each_pair's_order": {"agree": 5, "disagree": 0, "too_close_to_tell": 1}, "mean_difference": 4.8, "mean_absolute_difference_as_percent_of_the_mean_size": 5.5, "mean_absolute_difference_in_changes_between_members_as_percent_of_their_mean_size": 5.4}, "ωB97M-V in C-PCM against ωB97M-V": {"on_each_member's_sign": {"agree": 4, "disagree": 0}, "on_each_pair's_order": {"agree": 5, "disagree": 0, "too_close_to_tell": 1}, "mean_difference": -4.1, "mean_absolute_difference_as_percent_of_the_mean_size": 4.7, "mean_absolute_difference_in_changes_between_members_as_percent_of_their_mean_size": 0.3}}}]}